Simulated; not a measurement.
{"formula": "RbAu", "space_group": "Pm-3m", "property": "elastic stiffness", "method": {"name": "r²SCAN, from the stresses under strains of about 1% with the atoms relaxed, at 0 K", "program": "dft", "known_error": "In our tests of r²SCAN on semiconductors and insulators without moments, the bulk modulus was typically 6% from the measured one (167 crystals), and the shear modulus 4%, mostly too high (57)."}, "notes": ["The constants are the independent ones, in Voigt's notation.", "The first three moduli are a polycrystal's, as Hill's means of Reuss's and Voigt's bounds, and they give the sound speeds and the Debye temperature. The hydrostatic bulk modulus is a single crystal's, in the limit of zero pressure. The minimum conductivity is Cahill's estimate of what vibrations alone would carry in the same solid fully disordered, at high temperature, and isn't the crystal's.", "An elastically stable crystal can still have unstable vibrations.", "The values leave out spin–orbit coupling.", "The remaining notes are on the crystal's structure and ground state.", "A real form can lie above another if it is made at high pressure or temperature. DFT can also misrank two forms, as r²SCAN puts rutile above anatase, and hcp Co above bcc.", "In an intermetallic compound, boride, carbide or silicide of a transition metal, the gap in r²SCAN can be too wide as well as too narrow."], "caution": "The crystal's structure or ground state is in some doubt; see the notes after the results.", "values": {"bulk_modulus_GPa": 16.0, "shear_modulus_GPa": 9.2, "young_modulus_GPa": 23.1, "poisson_ratio": 0.26, "elastically_stable": true, "elastic_constants_GPa": {"C11": 25.5, "C12": 11.3, "C44": 10.8}, "density_g_per_cm3": 6.81, "hydrostatic_bulk_modulus_GPa": 16.0, "bulk_modulus_bounds_GPa": [16.0, 16.0], "shear_modulus_bounds_GPa": [9.0, 9.3], "universal_anisotropy_index": 0.17, "bulk_over_shear_modulus": 1.75, "young_moduli_along_x_y_z_GPa": [18.6, 18.6, 18.6], "linear_compressibilities_along_x_y_z_per_TPa": [20.8, 20.8, 20.8], "longitudinal_sound_speed_km_per_s": 2.04, "transverse_sound_speed_km_per_s": 1.16, "mean_sound_speed_km_per_s": 1.29, "debye_temperature_K": 118, "minimum_lattice_thermal_conductivity_W_per_m_K": 0.23}, "measured": ["Measured: density 6.78 g/cm³ (CsCl type)."], "structure": {"cell": {"a": 4.098}, "sites": [["Rb", "1a", 0, 0, 0], ["Au", "1b", 0.5, 0.5, 0.5]], "relaxed_in": "r²SCAN", "starting_structure": "a measured one from the Crystallography Open Database"}, "ground_state": {"method": "r²SCAN", "program": "dft", "energy_above_hull_meV_per_atom": 24, "magnetic_order": "none"}, "notes_on_the_results": {"notes": ["The remaining notes are on the crystal's structure and ground state.", "The crystal lies 24 meV per atom above another structure of this formula, one from Alexandria in space group Cmcm."]}, "run_times": {"this_property": ["r²SCAN relaxation in a fixed cell for the elastic constants, 2 runs (2 atoms, 256 k-points, 1 step): 4 to 7 s each on 4 vCPUs (AMD EPYC)."]}}